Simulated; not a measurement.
{"formula": "HgZn3O4", "space_group": "Pmn2_1", "property": "elastic stiffness", "method": {"name": "r²SCAN, from the stresses under strains of about 1% with the atoms relaxed, at 0 K", "program": "dft", "known_error": "In our tests of r²SCAN on semiconductors and insulators without moments, the bulk modulus was typically 6% from the measured one (167 crystals), and the shear modulus 4%, mostly too high (57)."}, "notes": ["The constants are the independent ones, in Voigt's notation, with x along a and y in the plane of a and b.", "The first three moduli are a polycrystal's, as Hill's means of Reuss's and Voigt's bounds, and they give the sound speeds and the Debye temperature. The hydrostatic bulk modulus is a single crystal's, in the limit of zero pressure. The minimum conductivity is Cahill's estimate of what vibrations alone would carry in the same solid fully disordered, at high temperature, and isn't the crystal's.", "An elastically stable crystal can still have unstable vibrations.", "The values leave out spin–orbit coupling.", "The remaining notes are on the crystal's structure and ground state.", "The ground state's two gaps alone don't show whether spin–orbit coupling has inverted the bands.", "The gap of an oxide of Zn, Cd, In or tetravalent Sn in r²SCAN is often half the real one."], "values": {"bulk_modulus_GPa": 134, "shear_modulus_GPa": 29.0, "young_modulus_GPa": 81.1, "poisson_ratio": 0.4, "elastically_stable": true, "elastic_constants_GPa": {"C11": 173, "C12": 117, "C13": 107, "C22": 172, "C23": 107, "C33": 196, "C44": 26.2, "C55": 26.2, "C66": 25.5}, "density_g_per_cm3": 7.33, "hydrostatic_bulk_modulus_GPa": 134, "bulk_modulus_bounds_GPa": [134, 134], "shear_modulus_bounds_GPa": [28.5, 29.5], "universal_anisotropy_index": 0.19, "bulk_over_shear_modulus": 4.62, "young_moduli_along_x_y_z_GPa": [84.1, 83.0, 117], "linear_compressibilities_along_x_y_z_per_TPa": [2.6, 2.67, 2.21], "longitudinal_sound_speed_km_per_s": 4.85, "transverse_sound_speed_km_per_s": 1.99, "mean_sound_speed_km_per_s": 2.25, "debye_temperature_K": 285, "minimum_lattice_thermal_conductivity_W_per_m_K": 0.89}, "structure": {"cell": {"a": 6.677, "b": 5.777, "c": 5.411}, "sites": [["Hg", "2a", 0, 0.1637, 0], ["Zn", "2a", 0, 0.8217, 0.4977], ["Zn", "4b", 0.2486, 0.336, 0.4956], ["O", "2a", 0, 0.157, 0.4234], ["O", "2a", 0, 0.7935, 0.861], ["O", "4b", 0.2266, 0.6501, 0.3578]], "relaxed_in": "r²SCAN", "starting_structure": "a calculated one from the Alexandria database"}, "ground_state": {"method": "r²SCAN", "program": "dft", "energy_above_hull_meV_per_atom": 54, "magnetic_order": "none"}, "run_times": {"this_property": ["r²SCAN relaxation in a fixed cell for the elastic constants (16 atoms, 1,560 k-points, 5 steps): 55 s on one H100 GPU.", "r²SCAN relaxation in a fixed cell for the elastic constants, 5 runs (16 atoms, 1,560 k-points): from 4.2 min to 5.8 min (both of those: 5 steps) on 16 vCPUs (AMD EPYC), summing to 24 min.", "Together these used 6.5 vCPU-hours and 55 s of an H100."]}}